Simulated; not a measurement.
{"formula": "K2CaZr3O8", "space_group": "R3m", "property": "band gap", "method": {"name": "HSE06, without phonons or spin–orbit coupling, but for the values that name the coupling", "program": "dft", "known_error": "In our tests on crystals other than halides to which it gave 4 to 6 eV, HSE06 missed 14 measured band gaps by 0.4 eV on average, nearly always too narrow, and 28 edges of absorption by as much, either way."}, "notes": ["HSE06's band edges were sought on its k-mesh, at points where the ground state's bands lie at or near their edges, and where its own levels pointed to a narrower gap. So a place that symmetry doesn't fix is usually taken from those bands, and is only rough.", "Coordinates of k are in the reciprocal axes of the conventional cell."], "values": {"band_gap_eV": 5.79, "gap_type": "indirect", "valence_top_at": "near k = (0.2, 0.4, 1)", "conduction_bottom_at": "Γ", "least_direct_gap_eV": 5.88, "least_direct_gap_at": "Γ", "band_gap_with_spin_orbit_eV": 5.79}, "structure": {"cell": {"a": 6.574, "c": 19.347}, "sites": [["K", "3a", 0, 0, 0], ["K", "3a", 0, 0, 0.354], ["Ca", "3a", 0, 0, 0.5212], ["Zr", "9b", 0.1653, 0.8347, 0.833], ["O", "3a", 0, 0, 0.2208], ["O", "3a", 0, 0, 0.7788], ["O", "9b", 0.1587, 0.8413, 0.1158], ["O", "9b", 0.186, 0.814, 0.5566]], "relaxed_in": "r²SCAN", "starting_structure": "a calculated one from the Alexandria database"}, "ground_state": {"method": "r²SCAN", "program": "dft", "energy_above_hull_meV_per_atom": 72, "band_gap_eV": 4.71, "magnetic_order": "none"}, "notes_on_the_results": {"notes": ["Spin–orbit coupling doesn't change the gap in r²SCAN on this structure, and so is taken not to change HSE06's."]}, "run_times": {"this_property": ["HSE06 single point with band energies (14 atoms, 25 k-points, bands at 5 k-points): 33 s on 16 vCPUs (Intel Xeon).", "r²SCAN+SOC single point with band energies (14 atoms, 50 k-points, with a search for the band edges over many further k-points): 51 s on 16 vCPUs (Intel Xeon).", "Together these used 22 vCPU-minutes.", "Of these, the runs added for a study of the band edges with spin–orbit coupling (methods run: r²SCAN+SOC) used 14 vCPU-minutes.", "A calculation may also rest on runs that weren't added for it."]}}